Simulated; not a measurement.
{"formula": "CsHg2VCl8", "space_group": "P-1", "property": "magnetic ordering temperature, exchange couplings and magnons", "method": {"name": "r²SCAN+rVV10 fit to collinear orders' energies, with a classical Monte Carlo", "program": "The DFT code and UppASD 6.0.2", "known_error": "On insulators in our tests, it came within a quarter of the measured ordering temperature for 8 of 17, and was mostly too high."}, "notes": ["The couplings are from the energies of collinear orders, with the relaxed crystal held. 14 runs were made, in cells of up to 24 atoms. The k-meshes have 16 to 18 points.", "The Curie–Weiss temperature is much rougher than an ordering temperature, and can have the wrong sign where couplings compete.", "A coupling's neighbours are the number of such pairs that an atom of its first site has, on average.", "With the same couplings, quantum spins S would have mean-field and Curie–Weiss temperatures (S + 1)/S times as large as these classical ones.", "The values leave out spin–orbit coupling.", "The remaining notes are on the crystal's structure and ground state.", "Without a U, the gap in r²SCAN+rVV10 of a compound with moments on an open d shell can be several times too narrow.", "r²SCAN+rVV10 can choose the wrong magnetic order, or give one to a crystal that really has none."], "caution": "Some of these results are doubtful; see the notes after them.", "values": {"neel_temperature_K": 3.7, "mean_field_temperature_K": 21, "curie_weiss_temperature_K": -20, "model_keeps_the_order": true, "magnon_bandwidth_meV": 5.7, "fastest_magnon_speed_km_per_s": 5.1, "mean_spins_with_what_they_induce_μB": {"V": 2.0}, "chief_couplings": [{"pair": "V–V", "distance_Å": 6.39, "neighbours": 2, "spins": "opposed", "J_meV": -2.65}, {"pair": "V–V", "distance_Å": 6.76, "neighbours": 2, "spins": "parallel", "J_meV": 0.1}]}, "structure": {"cell": {"a": 6.389, "b": 6.755, "c": 8.061, "alpha": 79.4, "beta": 83.34, "gamma": 86.97}, "sites": [["Cs", "1a", 0, 0, 0], ["Hg", "2i", 0.5018, 0.5318, 0.2354], ["V", "1g", 0, 0.5, 0.5], ["Cl", "2i", 0.0736, 0.5455, 0.7735], ["Cl", "2i", 0.1825, 0.7896, 0.3773], ["Cl", "2i", 0.3246, 0.2948, 0.4769], ["Cl", "2i", 0.4724, 0.2347, 1.0358]], "relaxed_in": "r²SCAN+rVV10", "starting_structure": "a calculated one from the Alexandria database"}, "ground_state": {"method": "r²SCAN+rVV10", "program": "dft", "energy_above_hull_meV_per_atom": 39, "magnetic_order": "antiferromagnetic"}, "notes_on_the_results": {"notes": ["They are fitted to E = −Σ J e·e over pairs of unit vectors, so a positive J favours parallel spins. There are 4 couplings, out to 9.0 Å, which take in those of longer bonds. Of the couplings, 2 are too small to tell from none, and taken as none. The fit misses the energies by 0.02 meV per spin, where those energies span 5.5 meV per spin.", "All of one atom's couplings add up to: V +5.49 meV. In such a sum each counts as positive where it favours this order. In the model, parallel spins lie 5.3 meV per spin above this order, with the structure held.", "In the model this order is stable against every small turn, so no spiral, canting or other order lies lower.", "In one direction its order has next to no stiffness, since its layers or chains are hardly coupled or since couplings cancel, and a lone layer or chain of such spins never quite orders. So the Monte Carlo's figure is only an estimate: the temperature at which the order spreads across the finite sample that was simulated, or across one of its layers. Whether and where the real crystal orders would depend on its anisotropy and on quantum fluctuations, which are left out.", "The magnons are from linear spin-wave theory without anisotropy. The long waves' speed in the slowest direction couldn't be settled.", "The remaining notes are on the crystal's structure and ground state.", "The crystal's relaxation moved far from the starting structure."]}, "run_times": {"this_property": ["r²SCAN+rVV10 single point, 14 runs (24 atoms, spin-polarised): from 8 s (18 k-points) to 43 s (16 k-points) on 16 vCPUs, summing to 5.6 min.", "UppASD, classical Heisenberg Monte Carlo temperature scan with the model's ground state and spin waves (2 spins and 4 couplings per cell, supercells of some thousands of spins): 24 s on 16 vCPUs (AMD EPYC).", "Together these used 96 vCPU-minutes."]}}